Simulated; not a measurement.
{"material": "RhSn₂ on InP(110)", "family": "metallic compounds on III–V and II–VI semiconductors", "design": {"semiconductor": "InP", "face": "(110)", "contact": "RhSn2"}, "name": "RhSn₂ on InP(110)", "semiconductor": "InP", "semiconductor_face": "(110)", "contact": "RhSn2", "contact_structure": "relaxed from COD 1523795", "contact_space_group": "I4/mcm", "spin": "none, so any magnetic order is left out", "terminating_element": null, "segregated_element": null, "method": "Periodic cells of alternating semiconductor and contact, each with two interfaces and its own orientation of the contact, which takes the strain. The learned potential PET-MAD chose each cell's endings and arrangement. Our DFT code then relaxed all but the semiconductor's middle in r²SCAN (PAW, 480 eV). A barrier joins r²SCAN's Fermi level to the bulk's HSE06 band edges through the electrostatic potential in that middle, with spin–orbit coupling in the valence edge. It and the interface energy are means of the cell's two interfaces. The interface energy is against the bulk semiconductor and the strained contact, whose strain energy is the learned potential's, at the chemical potentials given, which are in the middle of any range that is left free, and against the pure element for any added atoms. That with no reservoir has each cell at the potentials that favour it least, of those that the two crystals allow. A relaxation has settled once its forces are under 0.12 eV/Å and the next step promises under 0.03 eV, or once they are under 0.35 eV/Å and two steps have gained under 0.03 eV.", "check_against_measurements": {"summary": "This method failed its comparison with measurements on such contacts. Against 47 published barriers of cleanly laid contacts on III–V crystals, nearly all pure metals and two on an antimony-covered face, it was 0.30 eV off (root mean square), and 0.19 eV too low on average. The difference between two contacts on one crystal was 0.22 eV off, which is worse than the 0.17 eV of predicting none, though the difference between two semiconductors under one metal did beat that. These compounds, the ordered alloys and interface energies are unchecked. So these values are this method's, and aren't known to be a real contact's.", "properties": {}}, "notes": ["with one cell, the barrier is that of the arrangement found, and another search could give a different one", "every interface is clean and at 0 K; the search lets the outer 3 to 4 Å of each crystal mix, which for a reactive metal can take up most or all of the contact, as that may be only 11 Å thick", "the search is short and can miss the lowest arrangement, and the barriers have no image lowering or band bending", "the k-mesh is shifted to leave out the zone's centre, so states at a band's very edge aren't sampled; a negative barrier means that the Fermi level lies in the band, and its size is rough", "VASP supplied the band edges' small steps from the k-mesh to the true extrema, and the spin–orbit shift"], "electron_barrier_eV": 0.27, "hole_barrier_eV": 1.07, "hse06_band_gap_eV": 1.34, "interface_energy_J_per_m2": 1.01, "interface_energy_with_no_reservoir_J_per_m2": 1.27, "values_are": "means over the cells", "cells_without_a_result": 0, "barrier_standard_error_eV": 0.14, "barrier_standard_error_is": "from the 0.14 eV by which such a contact's cells usually scatter", "chemical_potentials_against_the_elements_eV": {"In": -0.38, "P": -0.38, "Rh": -0.66, "Sn": -0.33}, "cells": [{"contact_face": "(100)", "contact_strains_percent": [3.3, -2.6], "area_angstrom2": 73.9, "formula": "In37P36Rh16Sn38", "electron_barrier_eV": 0.27, "hole_barrier_eV": 1.07, "interface_energy_J_per_m2": 1.01, "k_mesh": [4, 2, 1], "largest_force_eV_per_angstrom": 0.097, "relaxation_settled": true, "thickest_mixed_layer_angstrom": 0.1, "contact_atoms": 54, "contact_atoms_over_3.6_angstrom_from_the_semiconductors": 37, "structure_from_the_learned_potential": {"lattice_angstrom": [[0.0, 5.904, 0.0], [-12.523, 0.0, 0.0], [-0.284, 2.795, 41.091]], "species": ["Sn", "Sn", "Sn", "Sn", "Rh", "Rh", "Rh", "Rh", "Sn", "Sn", "Sn", "Sn", "Sn", "In", "Sn", "Sn", "P", "In", "P", "P", "In", "In", "In", "In", "P", "P", "In", "P", "P", "P", "P", "In", "In", "In", "In", "In", "In", "P", "P", "P", "In", "In", "In", "P", "P", "P", "In", "In", "In", "P", "P", "P", "In", "In", "In", "P", "P", "P", "In", "In", "In", "P", "P", "P", "In", "In", "In", "P", "P", "P", "In", "In", "P", "In", "P", "P", "P", "P", "In", "In", "In", "P", "In", "P", "In", "P", "In", "P", "Sn", "Sn", "Sn", "Sn", "Sn", "Sn", "Sn", "Rh", "Rh", "Rh", "Rh", "Sn", "Sn", "Sn", "Sn", "Sn", "Sn", "Sn", "Sn", "Rh", "Rh", "Rh", "Rh", "Sn", "Sn", "Sn", "Sn", "Sn", "Sn", "Sn", "Sn", "Rh", "Rh", "Rh", "Rh", "Sn", "Sn", "Sn", "Sn"], "cartesian_positions_angstrom": [[-6.156, 1.996, -16.993], [-12.428, 2.022, -16.899], [-4.19, 4.989, -16.975], [-10.42, 4.96, -16.844], [-2.074, 3.559, -15.893], [-8.244, 3.426, -15.885], [-2.024, 0.551, -15.813], [-8.289, 0.522, -15.815], [-4.062, 2.002, -14.839], [-6.278, 4.974, -14.759], [-10.285, 1.958, -14.559], [-0.027, 5.034, -14.438], [-3.344, 4.92, -13.927], [-6.883, 2.061, -13.885], [-0.941, 2.161, -13.84], [-9.341, 4.815, -13.828], [-10.409, 1.59, -11.648], [-12.461, 5.912, -11.51], [-2.012, 1.592, -11.478], [-6.341, 1.397, -11.46], [-4.1, 0.122, -11.395], [-8.472, 5.881, -11.281], [-10.46, 2.903, -9.448], [-6.261, 2.965, -9.42], [-4.167, 4.44, -9.399], [-12.478, 4.461, -9.406], [-2.039, 3.019, -9.38], [-8.372, 4.365, -9.294], [-6.25, 1.484, -7.326], [-10.436, 1.48, -7.318], [-2.08, 1.488, -7.325], [-4.168, 5.914, -7.29], [0.01, 5.914, -7.293], [-8.35, 0.021, -7.268], [-10.436, 2.952, -5.218], [-6.262, 2.952, -5.218], [-2.087, 2.952, -5.218], [0.0, 4.428, -5.218], [-8.349, 4.428, -5.218], [-4.174, 4.428, -5.218], [-8.349, 0.0, -3.131], [-4.174, 0.0, -3.131], [0.0, 0.0, -3.131], [-10.436, 1.476, -3.131], [-6.262, 1.476, -3.131], [-2.087, 1.476, -3.131], [-6.262, 2.952, -1.044], [-2.087, 2.952, -1.044], [-10.436, 2.952, -1.044], [-8.349, 4.428, -1.044], [-4.174, 4.428, -1.044], [0.0, 4.428, -1.044], [-4.174, 0.0, 1.044], [0.0, 0.0, 1.044], [-8.349, 0.0, 1.044], [-6.262, 1.476, 1.044], [-2.087, 1.476, 1.044], [-10.436, 1.476, 1.044], [-2.087, 2.952, 3.131], [-10.436, 2.952, 3.131], [-6.262, 2.952, 3.131], [-4.174, 4.428, 3.131], [0.0, 4.428, 3.131], [-8.349, 4.428, 3.131], [0.0, 0.0, 5.218], [-8.349, 0.0, 5.218], [-4.174, 0.0, 5.218], [-2.087, 1.476, 5.218], [-10.436, 1.476, 5.218], [-6.262, 1.476, 5.218], [-6.299, 2.979, 7.251], [-2.07, 2.979, 7.281], [-4.185, 4.409, 7.29], [-10.439, 2.94, 7.316], [-12.506, 4.447, 7.336], [-8.376, 4.449, 7.344], [-6.297, 1.423, 9.27], [-2.092, 1.438, 9.331], [-4.18, 5.918, 9.344], [-12.499, 0.038, 9.434], [-8.412, 5.903, 9.473], [-10.435, 1.545, 9.47], [-6.372, 3.024, 11.192], [-4.18, 4.336, 11.354], [-2.066, 2.822, 11.439], [-0.07, 4.477, 11.524], [-10.425, 3.006, 11.614], [-8.343, 4.558, 11.687], [-12.48, 1.804, 13.498], [-6.617, 1.759, 13.699], [-3.813, 4.976, 13.812], [-0.734, 4.827, 14.094], [-3.344, 1.967, 14.417], [-7.467, 4.782, 14.405], [-9.68, 1.862, 14.481], [-5.392, 3.385, 15.562], [-5.409, 0.391, 15.634], [-11.695, 0.412, 15.717], [-11.744, 3.303, 15.719], [-9.614, 4.792, 16.46], [-1.345, 1.851, 16.588], [-7.525, 1.892, 16.699], [-3.425, 4.806, 16.89], [-10.672, 1.864, 17.773], [-4.418, 1.877, 17.744], [-0.232, 4.813, 17.743], [-6.5, 4.816, 17.72], [-8.578, 3.354, 18.807], [-2.297, 3.317, 18.869], [-8.578, 0.376, 18.796], [-2.295, 0.411, 18.853], [-4.422, 4.813, 19.873], [-10.692, 4.818, 19.856], [-6.488, 1.863, 19.851], [-0.182, 1.86, 19.892], [-7.578, 4.812, 20.956], [-1.268, 4.819, 20.98], [-9.605, 1.858, 20.961], [-3.32, 1.862, 20.983], [-5.45, 0.387, 21.941], [-11.7, 0.388, 22.043], [-5.448, 3.334, 21.954], [-11.699, 3.338, 22.024], [-1.274, 1.887, 23.116], [-7.553, 1.854, 23.101], [-3.342, 4.816, 23.101], [-9.612, 4.784, 23.114]]}, "structure_relaxed_in_r2scan": {"lattice_angstrom": [[0.0, 5.904, 0.0], [-12.523, 0.0, 0.0], [-0.284, 2.784, 41.042]], "species": ["Sn", "Sn", "Sn", "Sn", "Rh", "Rh", "Rh", "Rh", "Sn", "Sn", "Sn", "Sn", "Sn", "In", "Sn", "Sn", "P", "In", "P", "P", "In", "In", "In", "In", "P", "P", "In", "P", "P", "P", "P", "In", "In", "In", "In", "In", "In", "P", "P", "P", "In", "In", "In", "P", "P", "P", "In", "In", "In", "P", "P", "P", "In", "In", "In", "P", "P", "P", "In", "In", "In", "P", "P", "P", "In", "In", "In", "P", "P", "P", "In", "In", "P", "In", "P", "P", "P", "P", "In", "In", "In", "P", "In", "P", "In", "P", "In", "P", "Sn", "Sn", "Sn", "Sn", "Sn", "Sn", "Sn", "Rh", "Rh", "Rh", "Rh", "Sn", "Sn", "Sn", "Sn", "Sn", "Sn", "Sn", "Sn", "Rh", "Rh", "Rh", "Rh", "Sn", "Sn", "Sn", "Sn", "Sn", "Sn", "Sn", "Sn", "Rh", "Rh", "Rh", "Rh", "Sn", "Sn", "Sn", "Sn"], "cartesian_positions_angstrom": [[-6.176, 2.0, -16.978], [-12.434, 2.041, -16.859], [-4.174, 4.995, -16.956], [-10.441, 4.948, -16.797], [-2.084, 3.552, -15.904], [-8.238, 3.428, -15.91], [-2.034, 0.555, -15.832], [-8.324, 0.515, -15.827], [-4.08, 2.003, -14.866], [-6.272, 4.977, -14.774], [-10.317, 1.968, -14.559], [0.007, 5.055, -14.547], [-3.324, 4.915, -13.926], [-6.926, 2.059, -13.881], [-0.974, 2.172, -13.834], [-9.265, 4.784, -13.792], [-10.41, 1.578, -11.655], [-12.461, 5.878, -11.571], [-2.029, 1.566, -11.477], [-6.344, 1.404, -11.446], [-4.119, 0.118, -11.371], [-8.464, 5.872, -11.266], [-10.462, 2.898, -9.466], [-6.265, 2.961, -9.41], [-4.169, 4.428, -9.389], [-12.479, 4.463, -9.425], [-2.035, 3.013, -9.393], [-8.378, 4.36, -9.277], [-6.253, 1.483, -7.313], [-10.442, 1.484, -7.32], [-2.08, 1.492, -7.323], [-4.169, 5.916, -7.298], [0.008, 5.91, -7.311], [-8.352, 0.024, -7.272], [-10.436, 2.952, -5.218], [-6.262, 2.952, -5.218], [-2.087, 2.952, -5.218], [0.0, 4.428, -5.218], [-8.349, 4.428, -5.218], [-4.174, 4.428, -5.218], [-8.349, 0.0, -3.131], [-4.174, 0.0, -3.131], [0.0, 0.0, -3.131], [-10.436, 1.476, -3.131], [-6.262, 1.476, -3.131], [-2.087, 1.476, -3.131], [-6.262, 2.952, -1.044], [-2.087, 2.952, -1.044], [-10.436, 2.952, -1.044], [-8.349, 4.428, -1.044], [-4.174, 4.428, -1.044], [0.0, 4.428, -1.044], [-4.174, 0.0, 1.044], [0.0, 0.0, 1.044], [-8.349, 0.0, 1.044], [-6.262, 1.476, 1.044], [-2.087, 1.476, 1.044], [-10.436, 1.476, 1.044], [-2.087, 2.952, 3.131], [-10.436, 2.952, 3.131], [-6.262, 2.952, 3.131], [-4.174, 4.428, 3.131], [0.0, 4.428, 3.131], [-8.349, 4.428, 3.131], [0.0, 0.0, 5.218], [-8.349, 0.0, 5.218], [-4.174, 0.0, 5.218], [-2.087, 1.476, 5.218], [-10.436, 1.476, 5.218], [-6.262, 1.476, 5.218], [-6.297, 2.992, 7.254], [-2.071, 2.982, 7.297], [-4.183, 4.421, 7.294], [-10.439, 2.942, 7.328], [-12.506, 4.457, 7.344], [-8.38, 4.46, 7.351], [-6.298, 1.434, 9.262], [-2.087, 1.452, 9.352], [-4.176, 5.933, 9.356], [-12.506, 0.028, 9.467], [-8.408, 5.913, 9.493], [-10.444, 1.551, 9.484], [-6.374, 3.016, 11.195], [-4.201, 4.352, 11.358], [-2.098, 2.833, 11.475], [-0.072, 4.474, 11.571], [-10.413, 3.007, 11.645], [-8.331, 4.568, 11.708], [-12.475, 1.733, 13.504], [-6.655, 1.732, 13.688], [-3.83, 4.959, 13.827], [-0.762, 4.792, 14.138], [-3.348, 1.936, 14.4], [-7.438, 4.772, 14.426], [-9.691, 1.874, 14.512], [-5.387, 3.346, 15.546], [-5.423, 0.391, 15.648], [-11.699, 0.394, 15.745], [-11.75, 3.292, 15.742], [-9.595, 4.79, 16.411], [-1.355, 1.837, 16.584], [-7.512, 1.886, 16.703], [-3.434, 4.804, 16.862], [-10.691, 1.867, 17.796], [-4.419, 1.872, 17.74], [-0.206, 4.806, 17.772], [-6.479, 4.812, 17.73], [-8.568, 3.36, 18.774], [-2.303, 3.32, 18.838], [-8.576, 0.377, 18.772], [-2.3, 0.394, 18.833], [-4.431, 4.814, 19.855], [-10.704, 4.819, 19.842], [-6.47, 1.865, 19.814], [-0.168, 1.853, 19.878], [-7.579, 4.813, 20.951], [-1.275, 4.814, 20.963], [-9.6, 1.864, 20.942], [-3.297, 1.864, 20.976], [-5.437, 0.394, 21.919], [-11.698, 0.387, 22.043], [-5.443, 3.336, 21.935], [-11.699, 3.341, 22.021], [-1.286, 1.889, 23.069], [-7.558, 1.851, 23.056], [-3.337, 4.812, 23.045], [-9.601, 4.78, 23.071]]}}], "notes_on_the_results": {"notes": ["the search could add or remove atoms at the chemical potentials given, as if from a reservoir, and the interface energy includes what that gained; had the two crystals been their only source, with pure elements left over, the same cells would give 1.27 J/m², or less if those elements reacted in turn"]}, "run_times": ["structure search with the learned potential PET-MAD (127 atoms): 537 s on 16 vCPUs (AMD EPYC).", "r²SCAN relaxation in our DFT code (127 atoms): 131 s on 16 vCPUs (Intel Xeon).", "r²SCAN single point in our DFT code (127 atoms): 347 s on 16 vCPUs (AMD EPYC)."]}